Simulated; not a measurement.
{"formula": "Dy2O2(CN2)", "space_group": "P-3m1", "property": "surface energy and band edges", "of": {"face": "(0 0 0 1)", "termination": "O, with Dy at 0.61 Å beneath it as cut"}, "method": {"name": "r²SCAN on a slab, with HSE06 for the band edges that are marked so", "program": "our DFT code", "known_error": "In our tests on ten faces, ionisation energies were on average 0.4 eV off in HSE06 and 0.8 in r²SCAN, and up to 1.1 and 1.7 too low (MgO), and seven faces' affinities 0.3 and 0.4 eV off on average, and up to 0.9 and 1.2; the surface energy is untested."}, "notes": ["The band edges are the crystal's own, and leave out the face's states in the gap.", "The cut breaks 16.8 Dy–O (2.28 Å) bonds per nm², for the two new faces together.", "The band edges leave out the 4f levels of Dy, which may really lie in the gap and set the ionisation energy or the affinity.", "The slab is bare and stoichiometric. A learned potential (PET-OMat) chose its cut and starting positions, from which r²SCAN relaxed it, with its middle held. A reconstruction may have been missed.", "The remaining notes are on the crystal's structure and ground state.", "Dy is calculated as trivalent, with its 4f electrons held in the core, so their moment and levels are left out. Its PAW file is pslibrary's, regenerated with an added f projector that was set by agreement with VASP.", "The gap in r²SCAN is usually too narrow, but the 4f levels that are left out, above all Pr's and Tb's, can really lie inside a wide gap, and make the real one narrower still."], "values": {"surface_energy_J_per_m2": 1.09, "ionisation_energy_eV": 6.24, "electron_affinity_eV": 1.89, "ionisation_energy_hse06_eV": 6.77, "electron_affinity_hse06_eV": 1.59, "gap_at_face_eV": 4.16, "empty_surface_states_below_conduction_bottom_eV": 0.19, "tensile_surface_stress_averaged_over_directions_N_per_m": 4.8, "outer_atoms_move_out_from_slab_middle_A": {"O": 0.04}}, "structure": {"cell": {"a": 3.705, "c": 8.156}, "sites": [["Dy", "2d", "1/3", "2/3", 0.3229], ["C", "1a", 0, 0, 0], ["O", "2d", "1/3", "2/3", 0.6026], ["N", "2c", 0, 0, 0.1504]], "relaxed_in": "r²SCAN", "starting_structure": "a calculated one from the Materials Project", "slab": {"atoms": 21, "thickness_A": 24.5, "surface_cell": {"a": 3.71, "b": 3.71, "gamma": 120.0}}}, "ground_state": {"method": "r²SCAN", "program": "our DFT code", "energy_above_hull_meV_per_atom": 0, "magnetic_order_without_4f_moments": "none"}, "run_times": {"this_property": ["The learned potential PET-OMat, first guess at the structure, which DFT may not use (7 atoms): 13 s on 4 vCPUs (Intel Xeon).", "The learned potential PET-OMat, screening and relaxations of candidate slabs, 3 runs (at most 128 atoms): from 28 s (1 face) to 6.6 min (12 faces) on 16 vCPUs (AMD EPYC), summing to 8.9 min.", "Our DFT code, r²SCAN relaxation in a fixed cell, 5 runs (cell with vacuum): from 4 s (21 atoms, 25 k-points, 2 steps) to 31 s (56 atoms, 9 k-points, 7 steps) on 16 vCPUs (AMD EPYC), summing to 93 s.", "Our DFT code, r²SCAN relaxation in a fixed cell (14 atoms, 25 k-points, cell with vacuum, 6 steps): 10 s on 4 vCPUs (AMD EPYC).", "Our DFT code, r²SCAN single point, 9 runs: from 5 s (7 atoms, 108 k-points) to 27 s (56 atoms, 4 k-points, cell with vacuum) on 4 vCPUs (AMD EPYC), summing to 1.9 min.", "Our DFT code, r²SCAN single point, 3 runs (cell with vacuum): from 14 s (42 atoms, 18 k-points) to 20 s (84 atoms, 9 k-points) on 16 vCPUs (AMD EPYC), summing to 52 s.", "Our DFT code, r²SCAN single point with band energies, 2 runs (cell with vacuum): 28 s (84 atoms, 9 k-points, bands at 13 k-points) and 35 s (42 atoms, 18 k-points, bands at 32 k-points) on 16 vCPUs (AMD EPYC).", "Our DFT code, r²SCAN single point with band energies, 3 runs: from 5 s (7 atoms, 75 k-points, bands at 1 k-point) to 16 s (21 atoms, 36 k-points, bands at 16 k-points, cell with vacuum) on 4 vCPUs (AMD EPYC), summing to 26 s.", "Our DFT code, HSE06 single point with band energies (7 atoms, 75 k-points, bands at 2 k-points): 12 s on 16 vCPUs (AMD EPYC).", "Our DFT code, HSE06 single point, 3 runs (cell with vacuum): from 21 s (14 atoms, 16 k-points) to 15 min (56 atoms, 4 k-points) on 16 vCPUs (AMD EPYC), summing to 18 min.", "Together these used 8.3 vCPU-hours.", "These runs were for 3 cuts of its faces together."]}}